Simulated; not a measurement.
{"formula": "Ti6Mn5Rh", "space_group": "Immm", "property": "magnetic moments under pressure", "method": {"name": "r²SCAN, from cells of slightly less and more volume with the shape and atoms relaxed, at 0 K", "program": "dft", "known_error": "In our tests of r²SCAN on three strongly magnetic metals, the net moment's fall with pressure was within 12% of the measured one in two of them, but three times too small in YFe₂, and in 29 crystals whose d ln m/d ln V was 1 or more, another meta-GGA found no magnetic order in half, and typically differed by a factor of two in the rest."}, "notes": ["r²SCAN can give V, Cr or Mn moments that are too large, or that the real metal lacks, and may then make it far too soft. In one test, on ten metals in which a third or more of the atoms were of those elements and had at least 1 μB, three bulk moduli were 24 to 43% below the measured ones, and the rest within 18%.", "The remaining notes are on the crystal's structure and ground state.", "r²SCAN can give a metal moments that are too large, or that the real one lacks, and can choose the wrong order."], "structure": {"cell": {"a": 4.275, "b": 6.047, "c": 12.751}, "sites": [["Ti", "4g", 0, 0.2449, 0], ["Ti", "8l", 0, 0.2526, 0.3309], ["Mn", "2b", 0, 0.5, 0.5], ["Mn", "4i", 0, 0, 0.1655], ["Mn", "4j", 0.5, 0, 0.331], ["Rh", "2c", 0.5, 0.5, 0]], "relaxed_in": "r²SCAN", "starting_structure": "a guess, made by putting other elements into another crystal's structure, and relaxing or resizing it with learned potentials"}, "values": {"log_moment_slope_with_log_volume": 6.07, "hydrostatic_bulk_modulus_GPa": 105}, "ground_state": {"method": "r²SCAN", "program": "dft", "energy_above_hull_meV_per_atom": 6, "magnetic_order": "ferrimagnetic"}, "notes_on_the_results": {"notes": ["With 2% less and more volume (steps of 0.02 in ln V), and the shape and atoms relaxed, in the same magnetic order, the pressure changes by +2.55 and −1.65 GPa, which is a bulk modulus of 105 GPa. Each 1% of volume changes a by 0.29%, b by 0.37% and c by 0.34%.", "The integral of the spin density's size, which is 1.23 μB per atom, changes by −10.35% when squeezed and by +13.91% when stretched, so d ln m/d ln V is 6.07. The net moment changes by −0.173 and +0.357 μB per formula unit."]}, "run_times": {"this_property": ["r²SCAN relaxation in a fixed cell, 6 runs (12 atoms, 540 k-points, spin-polarised): from 64 s (3 steps) to 2.1 min (5 steps) on 16 vCPUs (Intel Xeon), summing to 9.3 min."]}}